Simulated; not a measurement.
{"formula": "Sr2Pt(OH)8", "space_group": "P2_1/c", "property": "spin–orbit splittings at the band edges", "method": {"name": "r²SCAN with spin–orbit coupling", "program": "dft", "known_error": "In our tests on 11 semiconductors with no atom heavier than tellurium, r²SCAN's split-off energies were typically 5% under the measured ones (in Carrier and Wei, arXiv:cond-mat/0403409), while its gaps are usually too narrow, and its spin splittings have had only one test against measurement (Sakano et al., arXiv:1205.3005)."}, "notes": ["The bands, and so the gap, were made self-consistent with spin–orbit coupling, with no atom moved.", "The crystal has an inversion, which with time reversal keeps every level twofold, so no band's spins are split.", "Coordinates of k are in the reciprocal axes of the conventional cell.", "The remaining notes are on the crystal's structure and ground state.", "In our tests on compounds of Rh, Ir, Pd, Pt or Au with oxygen or a halogen, the gap in r²SCAN was typically 30 to 50% narrower than HSE06's, which may itself be too wide."], "values": {"r²SCAN_gap_without_the_coupling_eV": 3.09, "r²SCAN_gap_with_the_coupling_eV": 3.07, "valence_top_at": "zone-boundary point k = (0.5, 0, 0)", "conduction_bottom_at": "near k = (0.47, 0, −0.4)", "valence_spin_splitting_meV": 0, "valence_spin_splitting_coefficient_α_eV_Å": 0, "conduction_spin_splitting_meV": 0, "conduction_spin_splitting_coefficient_α_eV_Å": 0}, "structure": {"cell": {"a": 5.973, "b": 11.013, "c": 5.987, "beta": 113.07}, "sites": [["Sr", "4e", 0.2726, 0.1277, 0.6049], ["Pt", "2a", 0, 0, 0], ["O", "4e", 0.0173, 0.1691, 0.8747], ["O", "4e", 0.118, 0.5616, 0.2478], ["O", "4e", 0.3471, 0.0263, 0.2354], ["O", "4e", 0.4423, 0.7298, 0.4725], ["H", "4e", 0.1471, 0.6924, 0.734], ["H", "4e", 0.2398, 0.6253, 0.3354], ["H", "4e", 0.3643, 0.7396, 0.0751], ["H", "4e", 0.4106, 0.0872, 0.1586]], "relaxed_in": "r²SCAN", "starting_structure": "a calculated one from the Materials Project"}, "ground_state": {"method": "r²SCAN", "program": "dft", "energy_above_hull_meV_per_atom": 0, "magnetic_order": "none"}, "notes_on_the_results": {"notes": ["Without the coupling, neither edge is a threefold level that lies clear of the other bands, so no split-off energy is given."]}, "run_times": {"this_property": ["r²SCAN+SOC single point with band energies (38 atoms, 24 k-points, with a search for the band edges over many further k-points): 41 s on 16 vCPUs (AMD EPYC)."]}}